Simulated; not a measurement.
{"formula": "Mg", "space_group": "Im-3m", "property": "Bader charges", "method": {"name": "r²SCAN, with Bader's analysis of the density", "program": "our DFT code", "known_error": "In our tests on over 100 crystals, our DFT code's and VASP's mean charges of an element differed by 0.01 e in the median, and by about 0.3 e at most, in perchlorates, where our DFT code's match a calculation with all the electrons."}, "notes": ["A Bader charge is not an oxidation state: in a salt it's usually smaller, and in an alloy it also counts how the atoms share the space.", "Our own script averages the atoms' charges, and gives any maximum of the density on a bond between two like atoms of a non-metal or metalloid to those atoms.", "Electrons between the atoms, as in an electride, count as an atom's unless the density has a maximum there.", "The remaining notes are on the crystal's structure and ground state.", "A real form can lie above another if it is made at high pressure or temperature. DFT can also misrank two forms, as r²SCAN puts rutile above anatase, and hcp Co above bcc."], "values": {"mean_charges_e": {"Mg": 0.0}, "mean_basin_volumes_Å3": {"Mg": 22.5}}, "structure": {"cell": {"a": 3.558}, "sites": [["Mg", "2a", 0, 0, 0]], "relaxed_in": "r²SCAN", "starting_structure": "a calculated one from the Materials Project"}, "ground_state": {"method": "r²SCAN", "program": "our DFT code", "energy_above_hull_meV_per_atom": 29, "magnetic_order": "none"}, "notes_on_the_results": {"notes": ["The remaining notes are on the crystal's structure and ground state.", "The crystal lies 29 meV per atom above another structure of this formula, a measured one (COD 9012001) in space group P6_3/mmc."]}, "run_times": {"this_property": ["Our DFT code, r²SCAN single point with Bader charges (1 atom, 8,788 k-points): 2 s on 4 vCPUs (Intel Xeon)."]}}